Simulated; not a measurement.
{"material": "Ge/Al₀.₀₆₂₅Ga₀.₉₃₇₅As on GaAs(110)", "family": "junctions between semiconductors of different families", "design": {"substrate": "GaAs", "face": "110", "first": "Ge", "second": "Al0.0625Ga0.9375As"}, "junction": "Ge/Al₀.₀₆₂₅Ga₀.₉₃₇₅As on GaAs(110)", "substrate": "GaAs", "face": "110", "method": "VASP. Each layer is strained to the substrate's lattice and relaxed in r²SCAN+rVV10. Its band edges are HSE06's, plus the shift that spin–orbit coupling gives the valence edge in r²SCAN. A superlattice of the two, relaxed in r²SCAN, lines them up. An alloy's conduction edge is the centre of its lowest unfolded valley. Its valence edge comes from the centre of its cell's three top levels, split again by the standard three-band formula, with its parents' calculated splitting under this strain and the cell's own strength of spin–orbit coupling.", "check_against_measurements": {"summary": "Against 14 measured junctions between families, the barrier for holes missed by 0.38 eV on average and by up to 0.75. Ten have germanium or its tin alloy as one side, six of them from one laboratory, and all ten steps came out too large in size. Only two join a III–V to a II–VI, and both came out about 0.2 eV too small. The other two, with silicon and copper chloride, came out 0.6 eV too small, and silicon-rich layers were left out of these rules after that was seen. Ten were measured on (001), where the offset depends on the interface's make-up, and all were calculated on (110). Barriers for electrons missed by 0.34 on average, their changes were no better than predicting none, and the gaps weren't scored.", "properties": {"barrier for holes": {"bar": "missed, with values 0.38 eV off on average against a bar of 0.34, though its error in a change is 0.17 where predicting no change has 0.49", "least_change_taken_as_resolved": "0.65 eV"}}, "failed": {"barrier for electrons": "an error in a change of 0.34 eV, against a bar of 0.17 and 0.33 for predicting no change"}}, "limits": "The atoms are at rest and the interfaces abrupt. Each layer is taken as coherent and uniform, whether or not it could be grown so. This method's gaps are mostly too small, by up to about 0.3 eV in cubic III–V compounds, 0.5 in cubic II–VI ones and 0.9 in ZnO, so it can close a narrow gap that is really open. Real interfaces between families mix and dope each other, which is left out. Against the centre of the top levels in cells of 256 atoms, in r²SCAN without spin–orbit coupling, an alloy's valence edge was mostly within 0.04 eV, but up to 0.12 too low in alloys of very unlike anions, whose highest, partly localised level lay up to 0.18 above it. The small cell also mixes the valleys, so the conduction edge can lie 0.3 eV above the cell's lowest level, and is then uncertain by about 0.1.", "definition": "A barrier is the step in energy that a carrier meets in passing from the first layer into the second, as the mean of the superlattice's two interfaces. For electrons it is the second layer's conduction edge less the first's, and for holes the first layer's valence edge less the second's.", "barriers_eV": {"HSE06": {"electrons": 0.038, "holes": 0.64}, "HSE06 with spin–orbit coupling": {"electrons": 0.038, "holes": 0.628}}, "alignment_as_calculated": "of type I, with both carriers in the first layer, though its smaller barrier is near enough to zero for the method's error to change the type", "first_layer": {"material": "Ge", "cell": "four atoms", "unstrained_a_by_Vegards_law_A": 5.65, "mean_strain_in_plane_percent": 0.02, "strain_along_growth_axis_percent": 0.04, "mean_tensile_stress_in_plane_GPa": -0.0, "mean_bond_lengths_A": {"Ge–Ge": 2.447}, "band_gap_eV": {"HSE06": 0.806, "HSE06 with spin–orbit coupling": 0.711}, "HSE06_valleys_above_conduction_edge_eV": {"L": [0.0, 0.0, -0.0, -0.0], "Γ": [0.08], "Δ": [0.24, 0.24, 0.24], "X": [0.44, 0.44, 0.44]}, "r2SCAN_splitting_of_top_two_valence_bands_eV": 0.002, "structure_before_relaxing": {"cell_A": [[3.996, 0.0, 0.0], [0.0, 5.651, 0.0], [0.0, 0.0, 3.995]], "symbols": ["Ge", "Ge", "Ge", "Ge"], "positions_A": [[0.0, 0.0, 0.999], [0.0, 1.413, 2.996], [1.998, 2.826, 2.996], [1.998, 4.238, 0.999]]}, "structure_after_relaxing": {"cell_A": [[3.996, 0.0, 0.0], [0.0, 5.651, 0.0], [0.0, 0.0, 3.997]], "symbols": ["Ge", "Ge", "Ge", "Ge"], "positions_A": [[0.0, 0.0, 0.999], [-0.0, 1.413, 2.998], [1.998, 2.826, 2.998], [1.998, 4.238, 0.999]]}}, "second_layer": {"material": "Al0.0625Ga0.9375As", "cell": "one special quasirandom structure of 32 atoms", "unstrained_a_by_Vegards_law_A": 5.652, "mean_strain_in_plane_percent": -0.02, "strain_along_growth_axis_percent": -0.04, "mean_tensile_stress_in_plane_GPa": -0.0, "mean_bond_lengths_A": {"Al–As": 2.446, "Ga–As": 2.447}, "band_gap_eV": {"HSE06": 1.484, "HSE06 with spin–orbit coupling": 1.377}, "HSE06_valleys_above_conduction_edge_eV": {"Γ": [0.0], "L": [0.32, 0.32, 0.32, 0.32], "Δ": [0.55, 0.55, 0.55], "X": [0.58, 0.58, 0.57]}, "splitting_of_top_two_valence_bands_from_its_parents_under_this_strain_eV": 0.001, "small_cells_own_highest_level_above_the_valence_edge_eV": 0.0, "structure_before_relaxing": {"cell_A": [[7.992, 0.0, 0.0], [0.0, 11.302, 0.0], [0.0, 0.0, 7.994]], "symbols": ["Al", "As", "Ga", "As", "Ga", "As", "Ga", "As", "Ga", "As", "Ga", "As", "Ga", "As", "Ga", "As", "Ga", "As", "Ga", "As", "Ga", "As", "Ga", "As", "Ga", "As", "Ga", "As", "Ga", "As", "Ga", "As"], "positions_A": [[0.0, 0.0, 0.999], [0.0, 1.413, 2.998], [1.998, 2.826, 2.998], [1.998, 4.238, 0.999], [0.0, 0.0, 4.996], [0.0, 1.413, 6.995], [1.998, 2.826, 6.995], [1.998, 4.238, 4.996], [0.0, 5.651, 0.999], [0.0, 7.064, 2.998], [1.998, 8.476, 2.998], [1.998, 9.889, 0.999], [0.0, 5.651, 4.996], [0.0, 7.064, 6.995], [1.998, 8.476, 6.995], [1.998, 9.889, 4.996], [3.996, 0.0, 0.999], [3.996, 1.413, 2.998], [5.994, 2.826, 2.998], [5.994, 4.238, 0.999], [3.996, 0.0, 4.996], [3.996, 1.413, 6.995], [5.994, 2.826, 6.995], [5.994, 4.238, 4.996], [3.996, 5.651, 0.999], [3.996, 7.064, 2.998], [5.994, 8.476, 2.998], [5.994, 9.889, 0.999], [3.996, 5.651, 4.996], [3.996, 7.064, 6.995], [5.994, 8.476, 6.995], [5.994, 9.889, 4.996]]}, "structure_after_relaxing": {"cell_A": [[7.992, 0.0, 0.0], [0.0, 11.302, 0.0], [0.0, 0.0, 7.99]], "symbols": ["Al", "As", "Ga", "As", "Ga", "As", "Ga", "As", "Ga", "As", "Ga", "As", "Ga", "As", "Ga", "As", "Ga", "As", "Ga", "As", "Ga", "As", "Ga", "As", "Ga", "As", "Ga", "As", "Ga", "As", "Ga", "As"], "positions_A": [[0.0, 0.0, 0.999], [-0.0, 1.413, 2.995], [1.998, 2.827, 2.998], [1.998, 4.238, 0.999], [-0.0, 0.003, 4.994], [-0.0, 1.413, 6.992], [1.998, 2.827, 6.989], [1.999, 4.24, 4.994], [-0.0, 5.651, 0.999], [0.0, 7.064, 2.996], [2.0, 8.475, 2.996], [1.996, 9.889, 0.999], [0.0, 5.651, 4.994], [-0.0, 7.064, 6.991], [2.0, 8.475, 6.991], [1.998, 9.889, 4.994], [3.996, -0.003, 0.999], [3.996, 1.413, 2.996], [5.994, 2.827, 2.998], [5.994, 4.238, 0.999], [3.996, -0.0, 4.994], [3.996, 1.413, 6.991], [5.994, 2.827, 6.989], [5.992, 4.24, 4.994], [3.996, 5.651, 0.999], [3.996, 7.062, 2.997], [5.992, 8.475, 2.996], [5.995, 9.889, 0.999], [3.996, 5.651, 4.994], [3.996, 7.062, 6.99], [5.992, 8.475, 6.991], [5.994, 9.889, 4.994]]}}, "superlattice_before_relaxing": {"cell_A": [[7.992, 0.0, 0.0], [0.0, 11.302, 0.0], [0.0, 0.0, 31.967]], "symbols": ["Ge", "Ge", "Ge", "Ge", "Ge", "Ge", "Ge", "Ge", "Ge", "Ge", "Ge", "Ge", "Ge", "Ge", "Ge", "Ge", "Ge", "Ge", "Ge", "Ge", "Ge", "Ge", "Ge", "Ge", "Ge", "Ge", "Ge", "Ge", "Ge", "Ge", "Ge", "Ge", "Ge", "Ge", "Ge", "Ge", "Ge", "Ge", "Ge", "Ge", "Ge", "Ge", "Ge", "Ge", "Ge", "Ge", "Ge", "Ge", "Ge", "Ge", "Ge", "Ge", "Ge", "Ge", "Ge", "Ge", "Ge", "Ge", "Ge", "Ge", "Ge", "Ge", "Ge", "Ge", "Al", "As", "Ga", "As", "Ga", "As", "Ga", "As", "Ga", "As", "Ga", "As", "Ga", "As", "Ga", "As", "Ga", "As", "Ga", "As", "Ga", "As", "Ga", "As", "Ga", "As", "Ga", "As", "Ga", "As", "Ga", "As", "Al", "As", "Ga", "As", "Ga", "As", "Ga", "As", "Ga", "As", "Ga", "As", "Ga", "As", "Ga", "As", "Ga", "As", "Ga", "As", "Ga", "As", "Ga", "As", "Ga", "As", "Ga", "As", "Ga", "As", "Ga", "As"], "positions_A": [[0.0, 0.0, 0.999], [0.0, 1.413, 2.998], [1.998, 2.826, 2.998], [1.998, 4.238, 0.999], [0.0, 0.0, 4.996], [0.0, 1.413, 6.994], [1.998, 2.826, 6.994], [1.998, 4.238, 4.996], [0.0, 0.0, 8.993], [0.0, 1.413, 10.991], [1.998, 2.826, 10.991], [1.998, 4.238, 8.993], [0.0, 0.0, 12.99], [0.0, 1.413, 14.988], [1.998, 2.826, 14.988], [1.998, 4.238, 12.99], [0.0, 5.651, 0.999], [0.0, 7.064, 2.998], [1.998, 8.477, 2.998], [1.998, 9.889, 0.999], [0.0, 5.651, 4.996], [0.0, 7.064, 6.994], [1.998, 8.477, 6.994], [1.998, 9.889, 4.996], [0.0, 5.651, 8.993], [0.0, 7.064, 10.991], [1.998, 8.477, 10.991], [1.998, 9.889, 8.993], [0.0, 5.651, 12.99], [0.0, 7.064, 14.988], [1.998, 8.477, 14.988], [1.998, 9.889, 12.99], [3.996, 0.0, 0.999], [3.996, 1.413, 2.998], [5.994, 2.826, 2.998], [5.994, 4.238, 0.999], [3.996, 0.0, 4.996], [3.996, 1.413, 6.994], [5.994, 2.826, 6.994], [5.994, 4.238, 4.996], [3.996, 0.0, 8.993], [3.996, 1.413, 10.991], [5.994, 2.826, 10.991], [5.994, 4.238, 8.993], [3.996, 0.0, 12.99], [3.996, 1.413, 14.988], [5.994, 2.826, 14.988], [5.994, 4.238, 12.99], [3.996, 5.651, 0.999], [3.996, 7.064, 2.998], [5.994, 8.477, 2.998], [5.994, 9.889, 0.999], [3.996, 5.651, 4.996], [3.996, 7.064, 6.994], [5.994, 8.477, 6.994], [5.994, 9.889, 4.996], [3.996, 5.651, 8.993], [3.996, 7.064, 10.991], [5.994, 8.477, 10.991], [5.994, 9.889, 8.993], [3.996, 5.651, 12.99], [3.996, 7.064, 14.988], [5.994, 8.477, 14.988], [5.994, 9.889, 12.99], [-0.0, 0.0, 16.986], [-0.0, 1.413, 18.982], [1.998, 2.827, 18.986], [1.998, 4.238, 16.986], [7.992, 0.003, 20.981], [-0.0, 1.413, 22.98], [1.998, 2.827, 22.976], [1.999, 4.24, 20.981], [-0.0, 5.651, 16.986], [-0.0, 7.064, 18.984], [2.0, 8.475, 18.984], [1.996, 9.889, 16.986], [0.0, 5.651, 20.981], [-0.0, 7.064, 22.979], [2.0, 8.475, 22.979], [1.998, 9.889, 20.981], [3.996, 11.299, 16.986], [3.996, 1.413, 18.984], [5.994, 2.827, 18.986], [5.994, 4.238, 16.986], [3.996, 11.302, 20.981], [3.996, 1.413, 22.979], [5.994, 2.827, 22.976], [5.992, 4.24, 20.981], [3.996, 5.651, 16.986], [3.996, 7.062, 18.985], [5.992, 8.475, 18.984], [5.995, 9.889, 16.986], [3.996, 5.651, 20.981], [3.996, 7.062, 22.977], [5.992, 8.475, 22.978], [5.994, 9.889, 20.981], [-0.0, 0.0, 24.976], [-0.0, 1.413, 26.972], [1.998, 2.827, 26.976], [1.998, 4.238, 24.976], [7.992, 0.003, 28.971], [-0.0, 1.413, 30.97], [1.998, 2.827, 30.966], [1.999, 4.24, 28.971], [-0.0, 5.651, 24.976], [-0.0, 7.064, 26.973], [2.0, 8.475, 26.974], [1.996, 9.889, 24.976], [0.0, 5.651, 28.971], [-0.0, 7.064, 30.968], [2.0, 8.475, 30.968], [1.998, 9.889, 28.971], [3.996, 11.299, 24.976], [3.996, 1.413, 26.973], [5.994, 2.827, 26.976], [5.994, 4.238, 24.976], [3.996, 11.302, 28.971], [3.996, 1.413, 30.968], [5.994, 2.827, 30.966], [5.992, 4.24, 28.971], [3.996, 5.651, 24.976], [3.996, 7.062, 26.975], [5.992, 8.475, 26.973], [5.995, 9.889, 24.976], [3.996, 5.651, 28.971], [3.996, 7.062, 30.967], [5.992, 8.475, 30.968], [5.994, 9.889, 28.971]]}, "superlattice_after_relaxing": {"cell_A": [[7.992, 0.0, 0.0], [0.0, 11.302, 0.0], [0.0, 0.0, 31.967]], "symbols": ["Ge", "Ge", "Ge", "Ge", "Ge", "Ge", "Ge", "Ge", "Ge", "Ge", "Ge", "Ge", "Ge", "Ge", "Ge", "Ge", "Ge", "Ge", "Ge", "Ge", "Ge", "Ge", "Ge", "Ge", "Ge", "Ge", "Ge", "Ge", "Ge", "Ge", "Ge", "Ge", "Ge", "Ge", "Ge", "Ge", "Ge", "Ge", "Ge", "Ge", "Ge", "Ge", "Ge", "Ge", "Ge", "Ge", "Ge", "Ge", "Ge", "Ge", "Ge", "Ge", "Ge", "Ge", "Ge", "Ge", "Ge", "Ge", "Ge", "Ge", "Ge", "Ge", "Ge", "Ge", "Al", "As", "Ga", "As", "Ga", "As", "Ga", "As", "Ga", "As", "Ga", "As", "Ga", "As", "Ga", "As", "Ga", "As", "Ga", "As", "Ga", "As", "Ga", "As", "Ga", "As", "Ga", "As", "Ga", "As", "Ga", "As", "Al", "As", "Ga", "As", "Ga", "As", "Ga", "As", "Ga", "As", "Ga", "As", "Ga", "As", "Ga", "As", "Ga", "As", "Ga", "As", "Ga", "As", "Ga", "As", "Ga", "As", "Ga", "As", "Ga", "As", "Ga", "As"], "positions_A": [[-0.0, 0.025, 1.031], [-0.0, 1.501, 2.989], [1.998, 2.914, 3.002], [1.998, 4.266, 0.97], [0.0, 0.077, 4.985], [0.0, 1.489, 6.985], [1.998, 2.902, 6.999], [1.998, 4.315, 5.003], [0.0, 0.077, 8.984], [0.0, 1.489, 10.98], [1.998, 2.903, 10.999], [1.998, 4.314, 8.998], [0.0, 0.096, 12.984], [0.0, 1.436, 15.025], [1.994, 2.85, 14.951], [1.999, 4.327, 12.995], [-0.0, 5.676, 1.03], [0.0, 7.152, 2.989], [1.998, 8.565, 3.002], [1.998, 9.918, 0.97], [0.0, 5.728, 4.985], [0.0, 7.139, 6.986], [1.998, 8.552, 6.999], [1.998, 9.966, 5.003], [0.0, 5.727, 8.985], [0.0, 7.141, 10.981], [1.997, 8.555, 10.999], [1.998, 9.965, 8.998], [0.0, 5.739, 12.982], [0.0, 7.091, 15.015], [1.999, 8.5, 14.952], [1.996, 9.98, 12.995], [3.996, 0.025, 1.03], [3.996, 1.501, 2.989], [5.994, 2.914, 3.002], [5.994, 4.267, 0.97], [3.996, 0.077, 4.985], [3.996, 1.488, 6.986], [5.994, 2.902, 6.999], [5.994, 4.315, 5.003], [3.996, 0.076, 8.985], [3.996, 1.489, 10.982], [5.994, 2.903, 10.999], [5.994, 4.314, 8.998], [3.996, 0.088, 12.983], [3.996, 1.444, 15.014], [5.998, 2.85, 14.951], [5.993, 4.327, 12.995], [3.996, 5.676, 1.031], [3.996, 7.152, 2.989], [5.994, 8.565, 3.002], [5.994, 9.918, 0.97], [3.996, 5.728, 4.985], [3.996, 7.139, 6.986], [5.994, 8.552, 6.999], [5.994, 9.966, 5.003], [3.996, 5.728, 8.984], [3.996, 7.143, 10.98], [5.994, 8.555, 10.999], [5.994, 9.965, 8.998], [3.996, 5.74, 12.979], [3.996, 7.09, 15.013], [5.993, 8.5, 14.952], [5.996, 9.98, 12.995], [0.0, -0.043, 16.988], [0.0, 1.332, 19.006], [2.0, 2.742, 18.987], [1.998, 4.195, 17.005], [7.992, -0.073, 21.001], [-0.0, 1.341, 22.993], [1.999, 2.753, 22.974], [1.999, 4.165, 20.978], [0.0, 5.627, 16.959], [0.0, 6.979, 19.0], [2.001, 8.386, 18.991], [2.003, 9.841, 17.01], [0.0, 5.576, 20.996], [-0.0, 6.991, 22.989], [2.0, 8.401, 22.977], [1.998, 9.815, 20.98], [3.996, 11.28, 16.958], [3.996, 1.329, 19.001], [5.992, 2.742, 18.987], [5.994, 4.195, 17.005], [3.996, 11.227, 20.996], [3.996, 1.339, 22.989], [5.993, 2.753, 22.974], [5.993, 4.165, 20.978], [3.996, 5.626, 16.957], [3.996, 6.976, 19.002], [5.991, 8.386, 18.991], [5.989, 9.841, 17.01], [3.996, 5.576, 20.997], [3.996, 6.989, 22.989], [5.992, 8.401, 22.977], [5.994, 9.815, 20.98], [-0.0, -0.074, 24.983], [-0.0, 1.338, 26.979], [1.998, 2.751, 26.962], [1.998, 4.165, 24.969], [7.992, -0.086, 28.971], [-0.0, 1.371, 30.947], [1.998, 2.802, 30.994], [1.999, 4.155, 28.955], [-0.0, 5.577, 24.983], [-0.0, 6.99, 26.979], [1.999, 8.4, 26.961], [1.996, 9.817, 24.969], [-0.0, 5.564, 28.968], [-0.0, 7.022, 30.946], [1.998, 8.453, 30.995], [1.998, 9.806, 28.955], [3.996, 11.225, 24.983], [3.996, 1.338, 26.979], [5.994, 2.751, 26.962], [5.994, 4.165, 24.969], [3.996, 11.215, 28.969], [3.996, 1.371, 30.946], [5.994, 2.802, 30.994], [5.993, 4.155, 28.955], [3.996, 5.577, 24.983], [3.996, 6.989, 26.98], [5.992, 8.4, 26.961], [5.996, 9.817, 24.969], [3.996, 5.564, 28.97], [3.996, 7.022, 30.947], [5.994, 8.453, 30.995], [5.994, 9.806, 28.955]]}, "run_times": ["r²SCAN+rVV10 relaxation of a strained layer in VASP, 2 runs (4 to 32 atoms): 121 to 1,037 s each on 16 vCPUs (AMD EPYC).", "r²SCAN and HSE06 levels of a strained layer in VASP, 2 runs (4 to 32 atoms): 413 to 1,431 s each on 16 vCPUs (AMD EPYC).", "r²SCAN levels of a strained layer, without and with spin–orbit coupling, in VASP, 2 runs (4 to 32 atoms): 45 to 543 s each on 16 vCPUs (AMD EPYC, Intel Xeon).", "r²SCAN relaxation of the superlattice in VASP (128 atoms): 1,811 s on 60 vCPUs (AMD EPYC)."]}